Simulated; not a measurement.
{"formula": "C5H18CeClO10", "space_group": "P-1", "property": "electric field gradients and quadrupole couplings", "method": {"name": "r²SCAN+rVV10", "program": "dft", "known_error": "In our tests on 74 crystals, none a known magnet or with a U, 83 quadrupole couplings lay typically 10% from the measured ones, but small ones can be far off, and in four salts with nearly degenerate d orbitals Fe's Mössbauer splittings were mostly 1.6 to 3 times too large."}, "notes": ["The gradients are for atoms at rest. Vzz is the tensor's principal value of largest size. A coupling is the size of eQVzz/h, for the isotope's tabulated quadrupole moment Q (Stone, IAEA, INDC(NDS)-0833, 2021). A site's number counts its element's sites in the structure's order.", "Spin–orbit coupling is left out, which can move the gradients at and beside Ce. In our tests it moved some heavy elements' by next to nothing, and Bi's in Bi₂Se₃ by over half.", "The gradients are those of the magnetic state, whose order, uneven filling of the orbitals or slight distortion can give a site a gradient or an asymmetry that the structure's symmetry forbids. Where it makes a site's atoms differ, the largest is given. An NQR line leaves out the hyperfine field of that order, which would split it.", "Our tests had no ²H. Where water or a CH₃, NH₃ or NH₄ group turns, a measured coupling is an average, and can be far smaller.", "The remaining notes are on the crystal's structure and ground state.", "r²SCAN leaves the 4f electron of trivalent Ce at the Fermi level, which can make an insulator a metal. A partly filled 4f shell has several states in r²SCAN, and a calculation can end in one that is up to 0.1 eV per atom above the lowest.", "r²SCAN+rVV10 can choose the wrong magnetic order, or give one to a crystal that really has none."], "caution": "Some of these results are doubtful; see the notes after them.", "structure": {"cell": {"a": 7.839, "b": 8.603, "c": 10.346, "alpha": 110.27, "beta": 95.92, "gamma": 103.27}, "sites": [["Ce", "2i", 0.0247, 0.0732, 0.2128], ["H", "2i", 0.0274, 0.4997, 0.2669], ["H", "2i", 0.0447, 0.2421, 0.6987], ["H", "2i", 0.0213, 0.338, 0.5147], ["H", "2i", 0.1189, 0.4399, 0.9174], ["H", "2i", 0.1976, 0.6601, 0.3328], ["H", "2i", 0.2063, 0.4197, 0.4865], ["H", "2i", 0.2313, 0.2029, 0.6898], ["H", "2i", 0.2658, 0.5786, 0.0796], ["H", "2i", 0.3001, 0.7887, 0.6592], ["H", "2i", 0.3183, 0.9383, 0.3252], ["H", "2i", 0.3347, 0.0996, 0.4595], ["H", "2i", 0.3454, 0.9843, 0.6837], ["H", "2i", 0.3179, 0.5608, 0.7857], ["H", "2i", 0.4293, 0.6495, 0.4999], ["H", "2i", 0.433, 0.4777, 0.8876], ["H", "2i", 0.4493, 0.2175, 0.9209], ["H", "2i", 0.486, 0.6355, 0.6441], ["H", "2i", 0.4466, 0.8582, 0.9655], ["C", "2i", 0.1272, 0.7059, 0.9794], ["C", "2i", 0.2169, 0.566, 0.9727], ["C", "2i", 0.3277, 0.213, 0.0932], ["C", "2i", 0.3707, 0.5805, 0.8939], ["C", "2i", 0.4919, 0.2437, 0.0322], ["O", "2i", 0.0564, 0.7048, 0.8622], ["O", "2i", 0.0711, 0.6218, 0.3335], ["O", "2i", 0.0998, 0.3196, 0.4462], ["O", "2i", 0.1159, 0.1669, 0.7136], ["O", "2i", 0.1304, 0.8164, 0.0972], ["O", "2i", 0.1868, 0.0996, 0.0116], ["O", "2i", 0.2666, 0.8954, 0.7051], ["O", "2i", 0.2697, 0.0354, 0.3625], ["O", "2i", 0.3284, 0.2886, 0.2216], ["O", "2i", 0.381, 0.6157, 0.5725], ["Cl", "2i", 0.4922, 0.7684, 0.3431]], "relaxed_in": "r²SCAN+rVV10", "starting_structure": "a measured one from the Crystallography Open Database"}, "values": {"sites": {"Ce": {"Vzz_1e21_V_per_m2": null}, "H1": {"Vzz_1e21_V_per_m2": 3.07, "asymmetry": 0.13, "isotope": "2H", "quadrupole_coupling_size_MHz": 0.212, "highest_NQR_line_MHz": 0.166}, "H2": {"Vzz_1e21_V_per_m2": 3.19, "asymmetry": 0.15, "isotope": "2H", "quadrupole_coupling_size_MHz": 0.22, "highest_NQR_line_MHz": 0.173}, "H3": {"Vzz_1e21_V_per_m2": 3.35, "asymmetry": 0.14, "isotope": "2H", "quadrupole_coupling_size_MHz": 0.232, "highest_NQR_line_MHz": 0.182}, "H4": {"Vzz_1e21_V_per_m2": 2.72, "asymmetry": 0.0, "isotope": "2H", "quadrupole_coupling_size_MHz": 0.188, "highest_NQR_line_MHz": 0.141}, "H5": {"Vzz_1e21_V_per_m2": 3.88, "asymmetry": 0.1, "isotope": "2H", "quadrupole_coupling_size_MHz": 0.268, "highest_NQR_line_MHz": 0.208}, "H6": {"Vzz_1e21_V_per_m2": 3.39, "asymmetry": 0.13, "isotope": "2H", "quadrupole_coupling_size_MHz": 0.234, "highest_NQR_line_MHz": 0.184}, "H7": {"Vzz_1e21_V_per_m2": 3.85, "asymmetry": 0.13, "isotope": "2H", "quadrupole_coupling_size_MHz": 0.266, "highest_NQR_line_MHz": 0.208}, "H8": {"Vzz_1e21_V_per_m2": 2.71, "asymmetry": 0.03, "isotope": "2H", "quadrupole_coupling_size_MHz": 0.188, "highest_NQR_line_MHz": 0.142}, "H9": {"Vzz_1e21_V_per_m2": 3.18, "asymmetry": 0.14, "isotope": "2H", "quadrupole_coupling_size_MHz": 0.22, "highest_NQR_line_MHz": 0.173}, "H10": {"Vzz_1e21_V_per_m2": 3.89, "asymmetry": 0.1, "isotope": "2H", "quadrupole_coupling_size_MHz": 0.269, "highest_NQR_line_MHz": 0.208}, "H11": {"Vzz_1e21_V_per_m2": 3.65, "asymmetry": 0.12, "isotope": "2H", "quadrupole_coupling_size_MHz": 0.252, "highest_NQR_line_MHz": 0.197}, "H12": {"Vzz_1e21_V_per_m2": 3.94, "asymmetry": 0.13, "isotope": "2H", "quadrupole_coupling_size_MHz": 0.272, "highest_NQR_line_MHz": 0.213}, "H13": {"Vzz_1e21_V_per_m2": 2.76, "asymmetry": 0.04, "isotope": "2H", "quadrupole_coupling_size_MHz": 0.191, "highest_NQR_line_MHz": 0.145}, "H14": {"Vzz_1e21_V_per_m2": 3.77, "asymmetry": 0.11, "isotope": "2H", "quadrupole_coupling_size_MHz": 0.26, "highest_NQR_line_MHz": 0.202}, "H15": {"Vzz_1e21_V_per_m2": 2.77, "asymmetry": 0.03, "isotope": "2H", "quadrupole_coupling_size_MHz": 0.191, "highest_NQR_line_MHz": 0.145}, "H16": {"Vzz_1e21_V_per_m2": 2.72, "asymmetry": 0.04, "isotope": "2H", "quadrupole_coupling_size_MHz": 0.188, "highest_NQR_line_MHz": 0.143}, "H17": {"Vzz_1e21_V_per_m2": 3.11, "asymmetry": 0.13, "isotope": "2H", "quadrupole_coupling_size_MHz": 0.215, "highest_NQR_line_MHz": 0.168}, "H18": {"Vzz_1e21_V_per_m2": 2.66, "asymmetry": 0.05, "isotope": "2H", "quadrupole_coupling_size_MHz": 0.184, "highest_NQR_line_MHz": 0.141}, "C1": {"Vzz_1e21_V_per_m2": 4.13, "asymmetry": 0.51}, "C2": {"Vzz_1e21_V_per_m2": -0.95, "asymmetry": 0.65}, "C3": {"Vzz_1e21_V_per_m2": 4.14, "asymmetry": 0.53}, "C4": {"Vzz_1e21_V_per_m2": -0.9, "asymmetry": 0.9}, "C5": {"Vzz_1e21_V_per_m2": 0.63, "asymmetry": 0.96}, "O1": {"Vzz_1e21_V_per_m2": -11.5, "asymmetry": 0.81, "isotope": "17O", "quadrupole_coupling_size_MHz": 7.12, "highest_NQR_line_MHz": 1.94}, "O2": {"Vzz_1e21_V_per_m2": -13.4, "asymmetry": 0.8, "isotope": "17O", "quadrupole_coupling_size_MHz": 8.32, "highest_NQR_line_MHz": 2.28}, "O3": {"Vzz_1e21_V_per_m2": -13.5, "asymmetry": 0.74, "isotope": "17O", "quadrupole_coupling_size_MHz": 8.34, "highest_NQR_line_MHz": 2.31}, "O4": {"Vzz_1e21_V_per_m2": -14.0, "asymmetry": 0.75, "isotope": "17O", "quadrupole_coupling_size_MHz": 8.68, "highest_NQR_line_MHz": 2.39}, "O5": {"Vzz_1e21_V_per_m2": -13.5, "asymmetry": 0.46, "isotope": "17O", "quadrupole_coupling_size_MHz": 8.38, "highest_NQR_line_MHz": 2.42}, "O6": {"Vzz_1e21_V_per_m2": -10.8, "asymmetry": 0.93, "isotope": "17O", "quadrupole_coupling_size_MHz": 6.69, "highest_NQR_line_MHz": 1.79}, "O7": {"Vzz_1e21_V_per_m2": -14.2, "asymmetry": 0.75, "isotope": "17O", "quadrupole_coupling_size_MHz": 8.82, "highest_NQR_line_MHz": 2.43}, "O8": {"Vzz_1e21_V_per_m2": -14.1, "asymmetry": 0.75, "isotope": "17O", "quadrupole_coupling_size_MHz": 8.74, "highest_NQR_line_MHz": 2.41}, "O9": {"Vzz_1e21_V_per_m2": -11.5, "asymmetry": 0.6, "isotope": "17O", "quadrupole_coupling_size_MHz": 7.11, "highest_NQR_line_MHz": 2.01}, "O10": {"Vzz_1e21_V_per_m2": -12.5, "asymmetry": 0.87, "isotope": "17O", "quadrupole_coupling_size_MHz": 7.76, "highest_NQR_line_MHz": 2.1}, "Cl": {"Vzz_1e21_V_per_m2": -3.6, "asymmetry": 0.61, "Vzz_axis": "at 50° to the line to its nearest atom, an H", "isotope": "35Cl", "quadrupole_coupling_size_MHz": 7.12, "highest_NQR_line_MHz": 3.78}}}, "ground_state": {"method": "r²SCAN+rVV10", "program": "dft", "energy_above_hull_meV_per_atom": 47, "magnetic_order": "ferromagnetic", "kind_of_order_is_decided_in_this_method": false}, "notes_on_the_results": {"notes": ["In 10²¹ V/m², Vzz comes out as +4.2 (asymmetry 0.93) at Ce. That isn't given as a value, since the f shell may be partly filled, and this calculation can't be relied on for which of its orbitals are filled.", "By Löwdin's projections, Cl's p orbital along the axis of Vzz holds 1.91 electrons, and the two across it 1.85 each on average. These counts move charge from anions to cations, so they compare only between sites with like neighbours, and to about 0.03 electron. In our tests an imbalance of under 0.2 electron followed the gradient poorly.", "Where the asymmetry is near 1, Vzz's sign and axis say little.", "The remaining notes are on the crystal's structure and ground state.", "The magnetic order is undecided, since the lowest states are too close to rank with confidence.", "Beside the open 4f shell of trivalent Ce, the gap in r²SCAN+rVV10 usually opens at the 4f levels, and one of this size was typically a third of HSE06's in our tests."]}, "run_times": {"this_property": ["r²SCAN+rVV10 single point with electric field gradients (70 atoms, 90 k-points, spin-polarised): 4.8 min on 16 vCPUs (AMD EPYC).", "r²SCAN+rVV10 single point (70 atoms, 90 k-points, spin-polarised): 5.1 min on 16 vCPUs (AMD EPYC).", "Together these used 2.6 vCPU-hours."]}}